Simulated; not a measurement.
{"material": "amorphous SiO₂/largely crystalline HfO₂ with an oxide layer of 75% La and 25% P", "family": "dipole layers between amorphous silica and largely crystalline hafnia", "design": {"dopant": "La", "codopant": "P", "share": 25}, "added_cations_1e14_per_cm2": {"La": 5.44, "P": 1.81}, "method": "Learned potentials made this structure. NEP89 quenched the two films, and PET-MAD relaxed them, and then, with every mass set to 25 u, melted the middle of the stack at 5000 K, held it at 3200 K for 4.5 ps, cooled it to 1400 K in 9 ps and then to 100 K, and relaxed it. r²SCAN at 500 eV (PAW, Γ point, dipole correction) then relaxed it for up to 12 steps, towards 0.12 eV/Å. Atoms tagged 0 stayed where the potentials put them, and those tagged 2 moved as one body. The undoped stacks' and crystalline oxides' values were calculated beforehand in the DFT code, with the same PAW files. A threshold shift is the vacuum step of a blank, which is the same stack with a layer of HfO₂, less this stack's. In trials with P alone, no chain of bonds joined the silica to the hafnia in 3 of 16 cells. The shift of such a cell is that of two separate faces with the oxide between them, and not of a bonded gate stack.", "check_against_measurements": "This method missed its check: for six elements, differences between mean shifts were 0.32 V off, where 0.25 was allowed and predicting no change gives 0.44. That supports a large change's direction, and not its size. The other quantities are unchecked. No measured shift was compared for P.", "limits": "There is no silicon channel, gate metal or fixed charge, and the layer was put at the interface by hand. The potentials have no explicit long-range electrostatics. PET-MAD's energies favour large dipoles more than r²SCAN's do, so it probably exaggerates differences between layers. The slab's free faces can set its gap. The melt's height is fixed by an assumed volume for each oxide, which the added thickness mostly repeats.", "note": "This is one small glass. Its step scatters from glass to glass by 0.6 to 1.2 V, depending on the layer, so only the mean of many is a prediction. A state's shares are as the DFT code divides it among the atoms, and another division would give other shares.", "zero_of_the_shifts": "The blank only adds HfO₂ to HfO₂, which should shift nothing, yet its vacuum step lies 0.26 ± 0.05 V from that of the stack with no layer, for an unknown cause. So the zero of these shifts is unsure by about that much, and those from the blank were mostly more negative than the measured ones.", "threshold_shift_of_all_cells_V": {"mean": -0.515, "standard_error": 0.074, "cells": 128, "mean_from_the_stack_with_no_layer": -0.25}, "r2SCAN": {"vacuum_step_hafnia_less_silica_eV": -2.197, "slab_gap_eV": 3.892, "highest_filled_state_shares": {"Si": 0.02, "O": 0.95, "Hf": 0.01, "La": 0.01, "P": 0.0}, "lowest_empty_state_shares": {"Si": 0.0, "O": 0.39, "Hf": 0.61, "La": 0.0, "P": 0.0}, "threshold_shift_V": 0.265, "largest_force_left_eV_per_angstrom": 0.725, "dopants": {"La": {"effective_coordination_number": 4.5, "oxygen_bond_angstrom": 2.375, "share_of_its_oxygens_on_Si": 0.58, "share_of_its_oxygens_on_Hf": 0.42}, "P": {"effective_coordination_number": 3.95, "oxygen_bond_angstrom": 1.538, "share_of_its_oxygens_on_Si": 0.25, "share_of_its_oxygens_on_Hf": 0.5}}, "Si_O_Si_bridges": 39, "oxygens_on_one_Si": 18, "O_O_bonds": 0}, "structure_from_the_learned_potentials": {"cell_angstrom": [10.5, 10.5, 30.0], "elements": "Si O O O O Si Si O O O Si O Si O O Si Si O Si Si O O O O O O O Si O O Si O O O O O O O Si O Si Si O O Si O Si O O O O Si O O O O Si O O O Si O O Si O O Si O O Si Si Si O Hf Hf O O O O O O O O Hf O Hf O O O O O Hf O Hf O Hf O O O O O Hf Hf O O Hf Hf O O O O O Hf Hf O O O O Hf Hf O O O O Hf Hf O O O O Hf Hf O O Hf Hf O Hf Hf O O O Hf O O La O La O La La La La O P O O O O P O O O O O O", "tags": "0000010110110111001010101011001011000011011001010110110111100001101001002212221211111122212121211221211122121112221111221221121112222221122122111111111111111111111111", "positions_angstrom": [[2.89, 8.423, 6.004], [7.888, 6.806, 6.352], [8.286, 2.009, 7.33], [9.665, 8.575, 5.856], [4.387, 8.602, 5.429], [6.547, 1.56, 13.899], [6.776, 9.222, 8.886], [4.277, 4.022, 9.611], [1.341, 7.005, 12.526], [8.072, 8.752, 8.022], [9.35, 7.826, 15.757], [10.11, 6.003, 10.897], [1.938, 3.24, 7.071], [6.828, 10.35, 9.983], [6.432, 8.76, 13.626], [9.011, 5.08, 10.069], [1.843, 8.073, 8.545], [3.144, 2.26, 6.591], [7.986, 8.398, 13.335], [1.388, 6.0, 6.546], [5.89, 2.195, 10.726], [4.971, 0.527, 5.839], [9.206, 9.41, 13.134], [1.742, 9.541, 5.647], [9.651, 3.566, 10.214], [8.966, 5.626, 8.54], [7.518, 5.485, 10.711], [1.158, 2.468, 15.839], [0.643, 9.047, 8.004], [0.4, 2.81, 6.767], [9.978, 1.896, 10.349], [2.182, 4.626, 6.308], [5.457, 7.046, 12.013], [6.692, 0.669, 12.556], [7.006, 9.18, 5.594], [5.868, 2.868, 6.283], [1.496, 6.551, 8.077], [10.315, 5.756, 6.248], [4.94, 8.297, 13.055], [6.463, 7.818, 9.708], [8.16, 8.385, 6.427], [6.992, 1.058, 11.038], [8.51, 1.454, 10.841], [10.125, 0.452, 6.376], [8.85, 5.644, 6.917], [1.852, 8.33, 10.107], [0.329, 9.528, 6.466], [2.008, 4.837, 10.992], [4.987, 1.571, 8.342], [0.35, 4.736, 13.208], [4.022, 7.841, 14.36], [9.874, 1.693, 7.348], [9.154, 6.917, 17.071], [10.124, 2.863, 15.587], [2.157, 7.042, 5.569], [8.014, 7.671, 11.838], [6.771, 6.946, 11.03], [2.936, 2.377, 10.955], [1.216, 1.594, 17.234], [5.635, 9.435, 7.759], [4.702, 1.822, 6.75], [6.578, 3.609, 8.645], [3.113, 8.473, 7.621], [0.875, 5.563, 11.925], [8.424, 7.268, 14.477], [1.97, 3.516, 8.656], [2.737, 3.704, 10.083], [10.328, 1.296, 8.833], [8.047, 4.34, 6.453], [5.356, 2.842, 9.358], [7.188, 3.207, 7.175], [5.518, 9.542, 6.145], [3.672, 1.951, 22.744], [0.171, 0.481, 24.137], [3.796, 4.661, 20.492], [7.167, 1.95, 22.748], [5.416, 4.438, 24.514], [5.422, 6.879, 24.564], [5.54, 5.772, 20.639], [5.423, 9.688, 24.51], [3.376, 1.15, 19.669], [5.077, 6.188, 17.245], [8.945, 8.468, 20.913], [3.889, 9.889, 20.383], [1.999, 8.878, 20.683], [0.023, 4.626, 20.47], [0.168, 4.478, 22.556], [0.166, 7.202, 22.751], [0.176, 9.73, 22.552], [5.724, 0.47, 19.9], [1.924, 9.685, 24.508], [5.531, 7.068, 19.097], [3.668, 4.479, 22.558], [1.9, 2.382, 18.966], [0.169, 1.953, 22.75], [7.208, 4.501, 20.357], [3.371, 6.392, 19.557], [3.669, 7.2, 22.754], [8.917, 4.438, 24.512], [7.216, 5.891, 18.824], [7.173, 7.198, 22.745], [3.962, 2.776, 15.666], [8.936, 7.16, 19.068], [2.16, 3.779, 16.029], [1.923, 1.626, 24.56], [3.672, 0.48, 24.135], [1.922, 7.633, 18.826], [8.915, 6.882, 24.571], [0.075, 8.739, 18.791], [4.456, 4.847, 15.184], [5.337, 3.25, 20.839], [3.675, 9.724, 22.553], [7.17, 5.732, 24.141], [8.918, 3.068, 23.039], [0.696, 1.108, 19.877], [2.413, 7.651, 16.912], [8.863, 5.785, 20.598], [1.93, 3.649, 20.857], [7.168, 0.483, 24.139], [8.919, 8.318, 23.036], [5.411, 8.521, 20.899], [1.917, 4.434, 24.512], [8.923, 9.691, 24.504], [3.642, 3.553, 18.821], [5.207, 2.171, 18.802], [1.918, 8.316, 23.036], [7.188, 8.378, 18.956], [8.952, 3.292, 20.875], [7.062, 3.023, 18.946], [5.417, 1.631, 24.566], [5.418, 3.07, 23.039], [5.422, 8.316, 23.037], [1.913, 6.877, 24.566], [7.17, 9.728, 22.556], [0.164, 5.73, 24.142], [7.202, 9.728, 20.426], [0.526, 6.294, 19.398], [1.92, 3.068, 23.036], [3.666, 5.73, 24.144], [8.747, 0.415, 20.144], [8.917, 1.631, 24.566], [7.17, 4.476, 22.557], [0.017, 9.862, 20.428], [4.939, 1.81, 14.175], [6.935, 5.244, 15.755], [8.809, 4.451, 14.505], [0.514, 1.151, 11.335], [2.693, 0.868, 12.44], [4.314, 1.357, 17.063], [10.481, 8.59, 11.376], [3.854, 9.402, 16.326], [2.143, 6.396, 14.88], [9.117, 1.983, 18.477], [7.491, 0.532, 17.533], [5.549, 5.063, 16.293], [4.116, 9.527, 12.408], [3.936, 8.824, 18.678], [0.255, 3.621, 18.778], [8.649, 9.342, 16.084], [7.329, 10.153, 16.312], [2.2, 1.646, 14.799], [5.436, 3.623, 16.948], [7.381, 2.912, 13.821], [7.181, 0.613, 15.098], [6.122, 9.244, 16.421], [0.35, 7.775, 15.233]]}, "structure_after_r2SCAN": {"cell_angstrom": [10.5, 10.5, 30.0], "elements": "Si O O O O Si Si O O O Si O Si O O Si Si O Si Si O O O O O O O Si O O Si O O O O O O O Si O Si Si O O Si O Si O O O O Si O O O O Si O O O Si O O Si O O Si O O Si Si Si O Hf Hf O O O O O O O O Hf O Hf O O O O O Hf O Hf O Hf O O O O O Hf Hf O O Hf Hf O O O O O Hf Hf O O O O Hf Hf O O O O Hf Hf O O O O Hf Hf O O Hf Hf O Hf Hf O O O Hf O O La O La O La La La La O P O O O O P O O O O O O", "tags": "0000010110110111001010101011001011000011011001010110110111100001101001002212221211111122212121211221211122121112221111221221121112222221122122111111111111111111111111", "positions_angstrom": [[2.89, 8.423, 6.004], [7.888, 6.806, 6.352], [8.286, 2.009, 7.33], [9.665, 8.575, 5.856], [4.387, 8.602, 5.429], [6.802, 1.351, 13.862], [6.776, 9.222, 8.886], [4.304, 4.043, 9.595], [1.365, 7.049, 12.422], [8.072, 8.752, 8.022], [9.662, 7.859, 15.655], [10.141, 5.997, 10.862], [1.938, 3.24, 7.071], [6.919, 10.392, 9.913], [6.521, 8.674, 13.562], [9.052, 5.059, 10.049], [1.843, 8.073, 8.545], [3.144, 2.26, 6.591], [8.086, 8.386, 13.262], [1.388, 6.0, 6.546], [5.909, 2.174, 10.734], [4.971, 0.527, 5.839], [9.224, 9.471, 12.983], [1.742, 9.541, 5.647], [9.741, 3.576, 10.184], [8.966, 5.626, 8.54], [7.558, 5.43, 10.678], [1.469, 1.981, 15.811], [0.643, 9.047, 8.004], [0.4, 2.81, 6.767], [10.023, 1.909, 10.336], [2.182, 4.626, 6.308], [5.524, 6.943, 11.962], [6.848, 0.527, 12.48], [7.006, 9.18, 5.594], [5.868, 2.868, 6.283], [1.496, 6.551, 8.077], [10.315, 5.756, 6.248], [5.06, 8.234, 12.93], [6.499, 7.828, 9.723], [8.16, 8.385, 6.427], [7.053, 1.065, 10.998], [8.544, 1.543, 10.829], [10.125, 0.452, 6.376], [8.85, 5.644, 6.917], [1.897, 8.373, 10.094], [0.329, 9.528, 6.466], [2.049, 4.842, 10.981], [4.987, 1.571, 8.342], [0.455, 4.795, 13.21], [4.126, 7.796, 14.222], [9.874, 1.693, 7.348], [9.634, 6.685, 16.778], [10.483, 2.567, 15.621], [2.157, 7.042, 5.569], [8.086, 7.612, 11.797], [6.84, 6.891, 10.994], [2.992, 2.371, 10.884], [1.474, 0.826, 16.994], [5.635, 9.435, 7.759], [4.702, 1.822, 6.75], [6.578, 3.609, 8.645], [3.113, 8.473, 7.621], [0.905, 5.597, 11.864], [8.657, 7.388, 14.437], [1.97, 3.516, 8.656], [2.769, 3.715, 10.056], [10.328, 1.296, 8.833], [8.047, 4.34, 6.453], [5.363, 2.836, 9.366], [7.188, 3.207, 7.175], [5.518, 9.542, 6.145], [4.236, 1.492, 22.494], [0.735, 0.022, 23.887], [4.353, 4.184, 20.229], [7.731, 1.492, 22.499], [5.981, 3.98, 24.264], [5.986, 6.421, 24.315], [6.088, 5.313, 20.357], [5.987, 9.229, 24.26], [3.891, 0.676, 19.392], [5.504, 5.961, 16.999], [9.476, 8.017, 20.675], [4.409, 9.458, 20.181], [2.527, 8.414, 20.497], [0.578, 4.125, 20.201], [0.732, 4.02, 22.307], [0.73, 6.743, 22.502], [0.741, 9.271, 22.303], [6.227, 0.049, 19.909], [2.488, 9.226, 24.258], [6.063, 6.668, 18.853], [4.233, 4.021, 22.309], [2.492, 1.942, 18.523], [0.734, 1.495, 22.501], [7.764, 4.091, 20.094], [3.871, 5.916, 19.347], [4.234, 6.741, 22.504], [9.482, 3.98, 24.263], [7.767, 5.5, 18.547], [7.738, 6.739, 22.496], [4.311, 2.562, 15.627], [9.49, 6.748, 18.839], [2.538, 3.04, 16.588], [2.488, 1.168, 24.311], [4.236, 0.022, 23.886], [2.432, 7.176, 18.67], [9.48, 6.424, 24.322], [0.605, 8.303, 18.608], [4.447, 4.673, 15.088], [5.926, 2.78, 20.622], [4.24, 9.266, 22.304], [7.734, 5.273, 23.891], [9.482, 2.61, 22.789], [1.281, 0.668, 19.57], [2.732, 7.356, 16.739], [9.423, 5.33, 20.335], [2.494, 3.182, 20.562], [7.733, 0.024, 23.89], [9.483, 7.86, 22.787], [5.958, 8.051, 20.656], [2.481, 3.976, 24.263], [9.488, 9.232, 24.255], [4.315, 3.091, 18.577], [5.844, 1.639, 18.666], [2.483, 7.857, 22.787], [7.718, 7.982, 18.705], [9.498, 2.836, 20.636], [7.602, 2.679, 18.658], [5.982, 1.173, 24.317], [5.983, 2.612, 22.789], [5.987, 7.858, 22.788], [2.478, 6.418, 24.317], [7.734, 9.269, 22.306], [0.729, 5.272, 23.892], [7.745, 9.269, 20.208], [1.023, 5.803, 19.086], [2.484, 2.61, 22.787], [4.231, 5.271, 23.894], [9.278, -0.054, 19.849], [9.482, 1.172, 24.316], [7.735, 4.017, 22.308], [0.577, 9.482, 20.189], [5.211, 1.602, 14.119], [6.973, 5.289, 15.064], [9.058, 4.21, 14.581], [0.554, 1.13, 11.299], [2.811, 0.743, 12.26], [4.708, 1.075, 16.914], [10.452, 8.67, 11.235], [4.101, 9.187, 16.236], [2.21, 6.483, 14.628], [9.655, 1.494, 18.186], [7.469, 0.37, 17.51], [5.78, 4.931, 15.888], [4.28, 9.456, 12.248], [4.425, 8.386, 18.493], [0.761, 3.103, 18.532], [8.93, 9.292, 16.259], [7.505, 9.947, 16.292], [2.467, 1.554, 14.562], [5.977, 3.483, 16.466], [7.721, 2.649, 13.827], [7.416, 0.352, 15.041], [6.399, 8.932, 16.328], [0.633, 8.073, 15.093]]}, "run_times": ["melt and quench of 2 cells with the learned potential PET-MAD, 64 runs (166 atoms): 2,518 to 6,995 s each on 4 vCPUs (AMD EPYC, Intel Xeon).", "r²SCAN relaxation, 128 runs (166 atoms): 120 to 967 s each on 16 vCPUs (AMD EPYC, Intel Xeon).", "HSE06 single point, 4 runs (166 atoms): 465 to 1,938 s each on 16 vCPUs (AMD EPYC, Intel Xeon)."]}